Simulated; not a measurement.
{"material": "amorphous Sn₈₀Hf₂₀ oxide", "nominal_atomic_percent": {"Hf": 6.67, "O": 66.67, "Sn": 26.67}, "how_its_cells_were_made": "The learned potential PET-MAD-S 1.6 cooled 6 melts of about 102 atoms (starting temperature 3400 to 3800 K) at 76 to 83 K/ps, with its pressure corrected to DFT's, to 45% of their starting temperature, and then to 300 K in a few ps. VASP, in r²SCAN+rVV10 without spin, then relaxed each glass's atoms and volume at 0 K. Springs kept the hot anions from pairing. So fast a quench leaves more disorder than a real glass has, and the composition may really crystallise or unmix.", "cell": "Number 6 of 6. One cell's values scatter about the glass's.", "atoms_in_the_cell": {"Hf": 7, "O": 68, "Sn": 27}, "structure": {"method": "A learned potential's quench, last relaxed in r²SCAN+rVV10 by our DFT code.", "cubic_cell_side_angstrom": 10.979, "positions_angstrom": {"Hf": [[1.03, 6.68, 3.65], [10.53, 10.54, 10.62], [5.53, 10.93, 10.26], [10.86, 5.62, 1.01], [7.88, 10.82, 2.2], [5.39, 3.31, 10.13], [6.96, 5.78, 1.27]], "O": [[1.47, 3.6, 5.72], [3.87, 10.09, 0.29], [5.04, 7.99, 4.36], [7.33, 4.34, 10.77], [9.72, 3.69, 1.37], [3.15, 4.85, 7.69], [1.58, 1.59, 7.64], [9.69, 6.15, 10.31], [2.72, 2.04, 1.91], [0.91, 1.33, 10.53], [6.74, 1.78, 10.22], [5.67, 9.9, 6.14], [9.73, 10.08, 3.03], [2.84, 6.58, 4.64], [6.58, 10.46, 0.82], [5.29, 3.48, 1.2], [0.99, 4.21, 8.97], [10.11, 2.76, 7.14], [10.15, 0.57, 8.86], [4.9, 7.21, 7.61], [1.77, 5.12, 1.94], [5.59, 9.21, 9.19], [4.1, 1.58, 10.35], [8.8, 6.28, 1.77], [10.75, 8.84, 9.43], [9.23, 9.1, 0.56], [4.96, 3.03, 8.06], [3.37, 4.14, 10.6], [6.69, 2.68, 5.02], [0.15, 7.42, 1.86], [9.86, 7.63, 4.22], [4.51, 0.21, 8.22], [5.55, 5.06, 5.45], [9.42, 3.2, 9.69], [5.46, 5.24, 9.3], [9.24, 0.73, 0.69], [7.62, 1.16, 6.86], [7.48, 7.15, 5.72], [0.39, 6.19, 5.55], [4.12, 3.99, 3.5], [7.44, 8.63, 2.83], [2.62, 9.2, 8.96], [2.76, 9.11, 6.29], [8.52, 9.66, 5.75], [4.02, 1.41, 5.76], [1.28, 1.09, 4.23], [1.11, 8.73, 4.23], [3.4, 10.41, 3.28], [1.3, 10.0, 0.61], [7.33, 4.17, 7.66], [2.78, 7.79, 2.38], [10.59, 0.16, 6.17], [7.72, 6.84, 8.61], [6.99, 10.79, 4.03], [7.02, 7.38, 0.03], [10.5, 8.52, 6.73], [8.22, 9.75, 9.01], [1.42, 6.68, 10.83], [1.54, 6.69, 8.08], [5.08, 1.36, 3.45], [9.54, 2.35, 4.54], [3.92, 7.11, 10.38], [10.72, 5.21, 3.13], [9.94, 5.54, 7.57], [5.21, 6.08, 2.14], [8.82, 4.74, 5.2], [7.55, 1.94, 2.17], [7.34, 4.5, 2.9]], "Sn": [[5.14, 5.06, 7.31], [8.94, 10.69, 7.43], [6.02, 0.82, 5.44], [3.13, 8.76, 4.24], [6.02, 3.03, 3.09], [9.35, 6.59, 5.93], [3.15, 1.28, 3.83], [5.77, 7.25, 9.46], [2.6, 5.68, 9.54], [9.25, 3.96, 3.35], [4.62, 6.01, 4.02], [10.41, 9.58, 4.88], [4.28, 9.25, 7.59], [6.88, 8.8, 4.81], [0.31, 2.01, 5.65], [2.61, 8.34, 0.48], [0.15, 2.37, 8.93], [1.04, 5.03, 7.03], [3.33, 4.02, 1.63], [8.85, 8.02, 9.85], [1.13, 8.58, 7.86], [8.27, 3.08, 6.24], [3.51, 1.79, 7.66], [8.61, 4.99, 9.01], [9.31, 8.13, 2.35], [8.38, 2.51, 0.34], [2.59, 0.66, 0.43]]}}, "density": {"method": "The volume that VASP's r²SCAN+rVV10 gave after the learned potential's quench.", "known_error": "It was 4% from the measured density (root mean square) in 45 oxide glasses and dense films.", "g_per_cm3": 6.96}, "thermal_conductivity": {"method": "Calculated by the harmonic theory of Allen and Feldman, in r²SCAN+rVV10 without spin, by our plane-wave PAW DFT code. That relaxed the cell's atoms again at its volume, to 0.003 eV/Å, and found its force constants by perturbation theory, at 500 eV and Γ. They were interpolated to 4×4×4 wavevectors, with the long-ranged forces of the Born charges. A mode's diffusivity sums its couplings to the others by the heat flux, and we gave that sum's delta function a Gaussian's standard deviation of 1.1 meV, which is four spacings of the lower half of the modes. The modes have Bose–Einstein statistics, and the structure is frozen at every temperature. Anharmonicity, the long free paths of sound waves, any electrons' heat and a film's interfaces are left out.", "known_error": "It usually reads low, and it failed its check on films. For about 55 bulk oxide glasses at room temperature, it gave a median 0.8 of the measured value, and 0.65 to 1.1 for eight in ten. About a quarter of those were measured as diffusivities, which we multiplied by our own heat capacities. For 19 oxide and nitride films the median was 0.8 too, but that range was 0.5 to 1.6, and it predicted the changes between one laboratory's films no better than assuming none. In–Zn and In–Ga–Zn oxides read 0.45 to 0.75, and no oxide of Hf or Zr could be checked. Other temperatures are nearly unchecked, and the cold values can be much lower still, as Si₃N₄'s was at 100 K.", "at_300_k_w_per_m_k": 0.751, "along_x_y_and_z_at_300_k_w_per_m_k": [0.747, 0.756, 0.749], "by_temperature_w_per_m_k": {"100 K": 0.402, "150 K": 0.536, "200 K": 0.632, "250 K": 0.701, "300 K": 0.751, "400 K": 0.813, "500 K": 0.847, "600 K": 0.868}}, "dielectric_response": {"method": "Perturbation theory in r²SCAN+rVV10 by our DFT code, on a shifted 2×2×2 mesh, with the ions' part from the harmonic modes at Γ. One soft mode can dominate that part in a cell.", "known_error": "These weren't themselves checked against measurements. In 356 oxide cells both constants were a median 2% above those of a method in VASP, whose static constant erred by about 25% against measured oxides. That one was 1.6 to 1.8 times too high for five of nine films with much La or Zr, and only 0.4 to 0.6 of the four highest measured constants, those of Nb₂O₅, SrTa₂O₆, LaLuO₃ and a bismuth borate.", "electronic_dielectric_constant": 4.19, "static_dielectric_constant": 14.7, "mean_born_charges_e": {"Hf": 4.95, "O": -2.14, "Sn": 4.11}}, "run_times": ["r²SCAN+rVV10 relaxation, perturbation theory with a field and Allen–Feldman sums in our DFT code (102 atoms): 759 s on 16 vCPUs (AMD EPYC)."]}